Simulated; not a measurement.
{"formula": "HfCoSb", "space_group": "F-43m", "property": "point defect", "of": {"defect": "Sb vacancy"}, "method": {"name": "r²SCAN supercell at one k-point, searched from several starting structures in PBEsol, corrected for its size, and set against HSE06's band edges", "program": "VASP 6.6.1, with our DFT code for the band edges and the permittivity, and pydefect 0.10.1 for the correction"}, "notes": ["The remaining notes are on the crystal's structure and ground state.", "The gap in r²SCAN is typically 20 to 30% too narrow, by our tests."], "caution": "Some of these results are doubtful; see the notes after them.", "structure": {"cell": {"a": 6.028}, "sites": [["Hf", "4a", 0, 0, 0], ["Co", "4c", 0.25, 0.25, 0.25], ["Sb", "4b", 0.5, 0.5, 0.5]], "relaxed_in": "r²SCAN", "starting_structure": "a calculated one from the Open Quantum Materials Database"}, "values": {"host_band_gap_eV": 1.48, "stable_charges": null, "transition_levels": [{"charges": "+1/0", "above_valence_band_eV": 0.72, "below_conduction_band_eV": 0.76}, {"charges": "0/-1", "above_valence_band_eV": 0.81, "below_conduction_band_eV": 0.67}, {"charges": "-1/-2", "above_valence_band_eV": 0.97, "below_conduction_band_eV": 0.51}], "formation_energy_with_fermi_level_at_valence_band_top_eV": {"+1": 4.05, "0": 4.78, "-1": 5.59, "-2": 6.56}, "formation_energy_with_fermi_level_in_mid_gap_eV": 4.78, "growth_for_these_energies": {"favours_the_defect": "most", "chemical_potentials_from_elements_at_0_K_eV": {"Sb": -1.25}, "in_equilibrium_with": ["solid HfCo from the Materials Project"]}, "opposite_growth": {"chemical_potentials_from_elements_at_0_K_eV": {"Sb": 0.0}, "in_equilibrium_with": ["elemental Sb"], "adds_to_formation_energy_eV": 1.25}, "unpaired_electrons": {"+1": 0, "0": 1, "-1": null, "-2": 3}, "capture_of_a_carrier": {"charge_before": 1, "captures": "electron", "zero_phonon_line_eV": 0.76, "relaxation_energy_eV": 0.09, "mean_phonon_energy_meV": null, "huang_rhys_factor": null, "classical_barrier_to_nonradiative_capture_eV": null, "emission_peak_if_radiative_eV": 0.67, "emission_width_at_300_K_eV": 0.16}}, "ground_state": {"method": "r²SCAN", "program": "our DFT code", "energy_above_hull_meV_per_atom": 0, "magnetic_order": "none"}, "notes_on_the_results": {"notes": ["Charges from +3 to −3 were calculated, in a supercell of 48 atoms whose images lie 10.4 Å apart. There, at one mean-value k-point, away from Γ, VASP relaxed 17 defect structures with PBEsol, and then, with r²SCAN, the best at each charge that the defect held. A relaxation stops, often at its first step in the second functional, once it is predicted to gain under 4 meV more in the first or 8 meV in the second, and that gain is counted. One that runs out of steps may have up to 50 meV left. The size correction (after Kumagai and Oba) uses a static permittivity of 24.", "Aligned by the mean electrostatic potential, HSE06's valence-band top lies 0.15 eV below r²SCAN's, and its conduction-band bottom 0.03 eV above r²SCAN's, whose gap is 1.30 eV with the supercell's settings. These values leave out spin–orbit coupling, which narrows the ground state's gap by 0.03 eV. Unless it is said below, a deep level stays put while those edges move, so its depth changes by that edge's shift.", "At a charge of +1, its 4 nearest Co (at first 2.61 Å away) move about 0.05 Å outwards, and its 6 nearest Hf (at first 3.01 Å away) move by under 0.05 Å on average. At a charge of 0, with one unpaired electron, its 4 nearest Co (at first 2.61 Å away) move about 0.1 Å outwards, and its 6 nearest Hf (at first 3.01 Å away) move about 0.05 Å inwards. At a charge of −1, with two unpaired electrons and 39% of the atoms' spin on five Hf, its 4 nearest Co (at first 2.61 Å away) move about 0.1 Å outwards, and its 6 nearest Hf (at first 3.01 Å away) move about 0.05 Å inwards. At a charge of −2, with three unpaired electrons, its 4 nearest Co (at first 2.61 Å away) move about 0.1 Å outwards, and its 6 nearest Hf (at first 3.01 Å away) move about 0.1 Å inwards.", "At a charge of +1 the defect can capture an electron from the conduction-band bottom, which frees 0.76 eV. The atoms then move, by 1.9 amu^½ Å in mass-weighted distance, and give 0.09 eV to phonons, so the emission peaks at 0.67 eV. Of that relaxation, 0.04 eV is the correction for the cell's size, mostly for the ions' polarisation beyond it. The motion and its forces are only those within the cell. They relax too little within the cell for the phonons' energy to be told from noise, but by a classical estimate the band is 0.16 eV wide at half its height at 300 K. As it came, that energy is 15 meV, for a Huang–Rhys factor of 6.2, which is only for information. The two states' parabolas cross 1.2 eV up, which is the classical barrier to capture without light. Any error in HSE06's gap passes into these energies. With so little relaxation the barrier can't be told from noise either. In our tests in GaN, this method's emission peaks were 0.15 to 0.9 eV too low.", "The spin isn't settled, since with no unpaired electrons the charge of −1 lies only about 0.09 eV higher than with two.", "These further numbers aren't settled. A state at a charge of −3 isn't counted, since a carrier is too loosely held for this method to be trusted on its energy. If it is counted, then by r²SCAN's own states, at +1, 0, −1, −2 and −3, (−2/−3) lies 0.14 eV below the conduction-band bottom. A carrier in a wide orbital is counted from its band edge there, and moves with it from r²SCAN to HSE06. The energy of so spread an electron depends on the cell. At its one k-point, the perfect crystal's lowest empty level lies 0.06 eV above the conduction-band bottom.", "A separate search, for the crystal's doping limits, found this defect lower, with a formation energy at the valence-band top of 9.32 eV at a charge of −4. So which charges are stable isn't settled, nor is any level or energy that this undercuts.", "These numbers aren't settled, and are only for information. The charges that came out stable are +1, 0, −1 and −2.", "The charges 0 and −1 are stable by 0.08 eV at most, which is within this method's error, so they may not all be stable. Each charge's spin was chosen at a k-point that splits degenerate levels, and in PBEsol unless another came close there, so a higher one may be the true one. HSE06 may make the gap of a non-magnetic compound of Co far too wide, as it does pyrite's by over 1 eV, so levels may lie nearer one edge or both than is given. The edges' error also passes into the formation energies of charged states, and of those with a shallow or localised carrier."], "on_the_method": {"known_error": "This sort of defect wasn't checked systematically, but donors' levels deeper than 0.1 eV were 0.4 eV from measured ones on average, and anion vacancies' 0.6 eV; formation energies were 0.5 eV off for Schottky and Frenkel pairs, nearly all in halides, and a like calculation of neutral oxygen vacancies was 0.8 eV off."}}, "run_times": {"this_property": ["Our DFT code, r²SCAN single point (3 atoms, 6×6×6 k-mesh): 4 s on 4 vCPUs (Intel Xeon).", "Our DFT code, HSE06 single point with band energies (3 atoms, 7×7×7 k-mesh, bands at 4 k-points): 31 s on 16 vCPUs (Intel Xeon).", "Our DFT code, r²SCAN single point with band energies (3 atoms, 7×7×7 k-mesh, bands at 4 k-points): 3 s on 4 vCPUs (Intel Xeon).", "Our DFT code, r²SCAN DFPT Γ-point phonons, permittivity and Born charges with their ground state (3 atoms, 7×7×7 k-mesh, further k-points of its own for the field's response): 13 s on 4 vCPUs (AMD EPYC).", "pydefect, finite-size charge corrections, 21 runs: 2 to 3 s each on 4 vCPUs, summing to 44 s.", "Its runs, timed or not, include those on the perfect crystal, and any on an element, but not those behind its hull of competing phases."]}}